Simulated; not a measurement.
{"what": "Modifying a surface, as before an etch: added Cl, on bare NbN(100)", "coverage": "12 Cl atoms in the cell, which is 15.5 per nm², or 3/2 for each (1×1) cell of the unreconstructed face", "series": "The coverage changes, through 1, 2, 4, 6, 8, 12 and 16 in the cell.", "method": "Plane-wave PAW DFT in our DFT code, with a smooth cutoff centred on 570 eV, a shifted 4×4 mesh, a dipole correction, and Gaussian smearing of 0.2 eV, extrapolated to zero. Slabs and gases were relaxed in r²SCAN+rVV10. RPBE and rev-vdW-DF2 are single points on the r²SCAN+rVV10 structures and lattice, and of those only rev-vdW-DF2 has dispersion. The cell keeps the untreated lattice, so a modified layer can be strained. Energies have no zero-point, thermal or spin–orbit terms, and none is a barrier. Each slab's energy had a search for lower electronic states, spin-polarised ones included. Each gas is the lowest of a few shapes, in each functional's own lowest spin, which needn't be the measured ground state.", "starting_surface": "Nb₃₂N₃₂, over 77.5 Å². The slab was cut from the bulk crystal, with 4 atomic layers. The lowest 2 are held at the bulk's places.", "search": "Basin hopping with short anneals, on the learned potentials PET-MAD-XS and PET-MAD-S (1.6), which have no spin, tried 16,021 structures, with the added atoms on the surface, in its bonds and beneath it. From the lowest, 200 more were tried on another learned potential. The lowest structures on like materials and with other added elements were also tried here, first on a learned potential. The surface's own atoms could move, but none was added or lost. A structure didn't count if a molecule had come off, if two like added atoms had bonded, if one lay among the held atoms, or if it stood over 6 Å above the starting top. DFT calculated 20 of them and relaxed 5, with PET-MAD-S choosing the optimiser's steps. DFT ranked them without spin, apart from the few that had a search for lower states, and then tried 1 of the others again with spin. The lowest in this cell needn't be the real surface's form, nor one that it can reach.", "known_errors": "This surface's values haven't been checked against measurements. On elemental metals, r²SCAN+rVV10 overbound 14 measured adatoms by a mean 12% of their bonds (0.41 eV), and RPBE erred by 5%. Against nine measured enthalpies of reactions among main-group gases, the bare electronic energies were off by a mean 2% (0.16 eV) in r²SCAN+rVV10, 8% in RPBE, 5% in rev-vdW-DF2 and 2% in HSE06. Against four of tungsten's fluorides, which also lack spin–orbit coupling, r²SCAN+rVV10 overbound by a mean 7% (0.9 eV). Removal energies haven't been checked against measurements, and aren't etch rates. They can jump by several eV between coverages, with how well the hole heals. Of about 1,600 whose remaining atoms another calculation also reached, a fifth were over 10% lower with the rest in its lowest known form. RPBE's removal energies can be far below the others'. In one test each on Si, TiN and HfO₂, relaxing the slabs in RPBE at its own volume raised them by 1, 5 and 19% (up to 0.65 eV), which closed under a fifth of that difference. A second search, twice as hard and from another seed, ended over 0.05 eV a cell above or below the first in 3 of 78 plain overlayers, and in 33 of 76 rebuilt layers. Those 33 differed by a median 3% of the mean reaction energy (0.04 eV), and four by over 10%. On the same structures and one k-point, VASP differed from our DFT code by a mean 0.7% in both 173 reaction energies (0.01 eV) and 100 removal energies (0.03 eV). Lower structures can still have been missed. A rebuilt layer's shift of levels depends on the structure that its search ended in, which all the methods share. In 76 such layers a second search moved it by a mean 22% (0.24 eV) in r²SCAN+rVV10, and by up to 2 eV, with a change of sign. It moved 78 plain overlayers' shifts by a mean 4%, and seven of those by 0.05 to 0.5 eV.", "doubts": ["Some of these results are doubtful; see the notes after them."], "lowest_structure_in_r²SCAN+rVV10": "Back bonds broken in the cell: 16. Added atoms that lie beneath a neighbour: 8. Atoms other than H, N, O, S and halogens that lie over 1.2 Å from the starting places that they best match: 8 Nb (up to 5.0 Å; 8 lifted by over 1.5 Å, and at most 5.0). With so many moved, another matching of the atoms could give far fewer broken and new bonds. The added atoms have parted a group of 32 of its own atoms from the rest, so which atom came from where is unsure.", "reaction_energies_eV (negative is downhill)": [{"reaction": "1/2 Cl₂(g) → Cl(surface)", "mean_from_the_starting_surface": {"r²SCAN+rVV10": -2.08, "RPBE": -1.54, "rev-vdW-DF2": -1.82}, "methods_on_its_sign": "they agree", "mean_from_8_to_12_in_the_cell": {"r²SCAN+rVV10": -1.66, "RPBE": -1.37, "rev-vdW-DF2": -1.37}}, {"reaction": "Cl(g) → Cl(surface)", "mean_from_the_starting_surface": {"r²SCAN+rVV10": -3.39, "RPBE": -2.83, "rev-vdW-DF2": -3.24}, "methods_on_its_sign": "they agree"}, {"reaction": "HCl(g) → Cl(surface) + 1/2 H₂(g)", "mean_from_the_starting_surface": {"r²SCAN+rVV10": -1.12, "RPBE": -0.63, "rev-vdW-DF2": -0.96}, "methods_on_its_sign": "they agree"}], "taking_off_an_atom": {"about": "The energy to take one atom of the surface into the gas, alone or with ligands from within 5 Å. PET-MAD-S ranked up to 12 unlike atoms that have enough within that reach, mostly with only their own and the nearest others, and DFT relaxed what the easiest of those left behind. That had no further search, so each value is an upper bound on its reaction's energy in this cell. A lone atom was taken from a modified site. Bonds and moves are net changes, since a like atom can drop into the hole. Only these products were tried.", "from_this_surface": [{"leaves_as": "NbCl(g)", "its_unpaired_electrons_in_r²SCAN+rVV10": 4, "energy_eV": {"r²SCAN+rVV10": 7.55, "RPBE": 6.16, "rev-vdW-DF2": 8.0}, "methods_on_the_sign": "they agree", "bonds_cut": {"Nb–N": 5}, "net_bonds_gained_by_the_rest": {"Nb–Cl": -1}, "its_ligands": "It had 1 of its 1 ligand already.", "atoms_tried": 6, "largest_move_of_the_rest_Å": 1.05, "with_the_rest_in_its_lowest_known_form": {"about": "Another calculation reached a lower structure of the remaining atoms, by taking NbCl₅ off the surface with added Cl (16 in the cell). Getting there from this one may take several hops, which weren't calculated.", "energy_eV": {"r²SCAN+rVV10": 7.44, "RPBE": 5.93, "rev-vdW-DF2": 7.8}}}, {"leaves_as": "NbCl₅(g)", "its_unpaired_electrons_in_r²SCAN+rVV10": 0, "energy_eV": {"r²SCAN+rVV10": 6.68, "RPBE": 2.85, "rev-vdW-DF2": 5.98}, "methods_on_the_sign": "they agree", "bonds_cut": {"Nb–Cl": 7, "Nb–N": 5}, "its_ligands": "It had none of its 5 ligands, and took 5 from other atoms.", "atoms_tried": 1, "largest_move_of_the_rest_Å": 0.48, "with_the_rest_in_its_lowest_known_form": {"about": "Another calculation reached a lower structure of the remaining atoms, by taking NbCl off the surface with added Cl (8 in the cell). Getting there from this one may take several hops, which weren't calculated.", "energy_eV": {"r²SCAN+rVV10": 1.67, "RPBE": -0.15, "rev-vdW-DF2": 1.08}}}], "from_the_starting_surface": [{"leaves_as": "Nb(g)", "its_unpaired_electrons_in_r²SCAN+rVV10": 5, "energy_eV": {"r²SCAN+rVV10": 8.64, "RPBE": 7.92, "rev-vdW-DF2": 9.38}, "methods_on_the_sign": "they agree", "bonds_cut": {"Nb–N": 5}, "atoms_tried": 1, "largest_move_of_the_rest_Å": 0.2}]}, "the_modified_layer": {"about": "All in r²SCAN+rVV10, as means over each group. For the surface's own atoms, two numbers are the values before and after the modification. Bonds are judged by distance. A back bond joins two of the starting surface's atoms, other than H and terminal groups, and counts as broken once it's 25% longer or another atom has gone into it. ICOHP (more negative for a stronger covalent bond, and not a bond energy) and the bond order ICOBI come from our DFT code's own, still provisional projection, and compare only between bonds of the same elements. Bader's charges are left out where their basins are in doubt. Löwdin's depend on the projection, and show only trends.", "added_atoms": [{"atoms": "8 Cl, bonded to 2 Nb, with at least one of those over 0.6 Å above it", "height_over_those_Å": -0.04, "Bader_charge_e": -0.64, "Löwdin_charge_e": -0.29, "Cl–Nb": {"length_Å": 2.505, "range_Å": [2.45, 2.64], "ICOHP_eV": -3.23, "ICOBI": 0.45}}, {"atoms": "3 Cl, bonded to 1 Nb", "height_over_those_Å": 2.32, "Bader_charge_e": -0.6, "Löwdin_charge_e": -0.34, "Cl–Nb": {"length_Å": 2.376, "ICOHP_eV": -4.57, "ICOBI": 0.76}}, {"atoms": "1 Cl, bonded to 2 Nb", "height_over_those_Å": 2.21, "Bader_charge_e": -0.61, "Löwdin_charge_e": -0.33, "Cl–Nb": {"length_Å": 2.679, "range_Å": [2.54, 2.82], "ICOHP_eV": -2.35, "ICOBI": 0.42}}], "lowest_and_highest_added_atom_over_the_starting_top_Å": [-2.11, 4.99], "mean_distance_to_the_nearest_like_added_atom_Å": {"Cl": 3.28}, "the_surface's_atoms": [{"atoms": "16 Nb, bonded to 1 Cl of the added atoms", "rise_Å": 0.38, "Bader_charge_e": [1.84, 1.97], "change_of_Löwdin_charge_e": 0.07, "back_bonds_an_atom": {"before": 5.5, "kept": 5.0, "broken": 0.5}, "kept_back_bonds": {"to": "N", "length_Å": [2.196, 2.198], "ICOHP_eV": [-3.6, -3.65], "ICOBI": [0.51, 0.526]}}, {"atoms": "5 lifted Nb, bonded to 1 Cl of the added atoms", "rise_Å": 4.9, "Bader_charge_e": [1.6, 1.98], "change_of_Löwdin_charge_e": 0.26, "back_bonds_an_atom": {"before": 6.0, "kept": 5.0, "broken": 1.0}, "kept_back_bonds": {"to": "N", "length_Å": [2.231, 2.207], "ICOHP_eV": [-3.08, -3.53], "ICOBI": [0.404, 0.516]}}], "broken_back_bonds_in_the_cell": 16}, "levels_eV": {"work_function_before_and_after": {"r²SCAN+rVV10": [3.18, 5.99], "RPBE": [3.0, 5.78], "rev-vdW-DF2": [3.56, 6.06]}, "its_change": {"r²SCAN+rVV10": 2.81, "RPBE": 2.78, "rev-vdW-DF2": 2.51}}, "other_structures": {"others_that_r²SCAN+rVV10_relaxed_to_within_0.01_to_0.2_eV_a_cell": 3}, "structure": {"about": "Relaxed in r²SCAN+rVV10, in Cartesian Å, and without its 16 deepest atoms.", "cell": [[8.805, 0.0, 0.0], [0.0, 8.805, 0.0], [0.0, 0.0, 26.0]], "added": ["Cl 4.72 2.52 13.75", "Cl 4.50 6.28 13.74", "Cl 8.48 2.30 13.74", "Cl 1.21 7.82 13.49", "Cl 2.21 2.19 6.72", "Cl 4.40 0.01 6.72", "Cl 6.60 2.17 6.66", "Cl 4.38 4.40 6.66", "Cl 2.23 6.61 6.65", "Cl 0.01 0.03 6.65", "Cl 6.57 6.63 6.65", "Cl 0.03 4.37 6.65"], "others": ["N 2.22 2.16 11.68", "N 4.36 0.02 11.68", "Nb 4.31 2.11 11.44", "Nb 2.26 0.05 11.43", "Nb 0.14 2.25 11.41", "Nb 4.45 6.74 11.41", "N 6.63 6.63 11.30", "N 0.03 4.43 11.30", "Nb 6.47 8.80 11.26", "Nb 2.19 4.27 11.26", "N 6.58 2.19 11.21", "N 4.39 4.38 11.21", "N 8.76 0.09 11.17", "N 2.29 6.56 11.17", "Nb 0.11 6.72 11.14", "Nb 6.59 4.39 11.14", "Nb 2.18 2.23 9.36", "Nb 4.43 8.79 9.36", "N 2.21 0.01 9.29", "N 8.78 2.24 9.27", "N 4.44 6.58 9.27", "N 6.62 8.79 9.24", "N 2.19 4.42 9.24", "N 4.42 2.22 9.24", "Nb 6.58 2.34 9.17", "Nb 4.54 4.38 9.17", "Nb 8.72 4.49 9.16", "Nb 6.69 6.52 9.16", "Nb 0.04 8.68 9.14", "Nb 2.08 6.65 9.14", "N 6.63 4.43 8.91", "N 8.77 6.57 8.89", "Nb 4.40 4.40 4.20", "Nb 6.60 6.60 4.20", "Nb 4.40 0.00 4.20", "Nb 6.60 2.20 4.20", "Nb 0.00 4.40 4.20", "Nb 2.20 6.60 4.20", "Nb 0.00 0.00 4.20", "Nb 2.20 2.20 4.20", "N 6.60 4.40 4.20", "N 0.00 6.60 4.20", "N 6.60 0.00 4.20", "N 0.00 2.20 4.20", "N 2.20 4.40 4.20", "N 4.40 6.60 4.20", "N 2.20 0.00 4.20", "N 4.40 2.20 4.20"]}, "notes_on_the_results": {"doubts": ["An added atom is bonded to a held one, so the slab is thin for this layer.", "In r²SCAN+rVV10 the work function of the slab's held back has moved by -0.45 eV (13%), so the slab is thin for this layer."]}, "run_times": ["r²SCAN+rVV10 relaxation of the starting surface in our DFT code, with other functionals' single points (64 atoms): 2,398 s on 16 vCPUs (Intel Xeon).", "r²SCAN+rVV10 relaxations of a gas in our DFT code, with other functionals' single points, 7 runs (1 to 6 atoms): 29 to 2,708 s each on 8 vCPUs (AMD EPYC, AMD EPYC 9755).", "relaxations with the treatment undone, on the learned potential PET-MAD-S (1.6): 19 s on 32 vCPUs (Intel Xeon 6975P-C).", "r²SCAN+rVV10 relaxations of the surfaces that products leave behind, in our DFT code, with other functionals' single points, 3 runs (63 to 74 atoms): 1,122 to 4,083 s each on 32 vCPUs (AMD EPYC 9755, Intel Xeon 6975P-C).", "basin hopping on the learned potentials PET-MAD-XS and PET-MAD-S (1.6), 2 runs (76 atoms): 1,290 to 1,672 s each on 16 vCPUs (Intel Xeon).", "random changes to structures, with no calculation: 6 s on 4 vCPUs (AMD EPYC).", "relaxations with a learned potential, and not DFT, 3 runs (76 atoms): 2 to 14 s each on one shared H100.", "r²SCAN+rVV10 relaxations of a coverage's candidates in our DFT code, with other functionals' single points, 2 runs (76 atoms): 1,361 to 3,250 s each on 32 vCPUs (AMD EPYC 9755, Intel Xeon 6975P-C)."]}